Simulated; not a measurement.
{"formula": "C2H4AgN5O5", "space_group": "Cc", "property": "spontaneous polarisation and its reversal", "method": {"name": "r²SCAN+rVV10, with a search for a non-polar structure from which the Berry phase could be followed, at 0 K", "program": "The DFT code, with our own scripts for that search", "known_error": "The search can miss a real ferroelectric, as in our tests it did NaNO₂, which reverses by turning its groups."}, "notes": ["The remaining notes are on the crystal's structure and ground state.", "r²SCAN+rVV10 puts Cu's and Ag's filled d levels too high, so such a compound's gap is typically 0.6 to 1.1 eV too narrow, and can close."], "structure": {"cell": {"a": 9.92, "b": 12.401, "c": 5.358, "beta": 91.79}, "sites": [["Ag", "4a", -0.0053, 0.0867, -0.0057], ["C", "4a", 0.0799, 0.3245, 0.7015], ["C", "4a", 0.187, 0.3999, 0.3729], ["O", "4a", 0.0647, 0.2827, 0.9048], ["O", "4a", 0.101, 0.106, 0.506], ["O", "4a", 0.2229, 0.0389, 0.0064], ["O", "4a", 0.2763, 0.425, 0.2306], ["O", "4a", 0.3197, 0.1181, 0.5049], ["N", "4a", 0.051, 0.4166, 0.3408], ["N", "4a", 0.203, 0.3495, 0.6004], ["N", "4a", 0.215, 0.0631, 0.5066], ["N", "4a", 0.3277, 0.3315, 0.7167], ["N", "4a", 0.4849, 0.1423, 0.0272], ["H", "4a", 0.0094, 0.4049, 0.1661], ["H", "4a", 0.3234, 0.3582, 0.8969], ["H", "4a", 0.3456, 0.2505, 0.7129], ["H", "4a", 0.3961, 0.1085, 0.0815]], "relaxed_in": "r²SCAN+rVV10", "starting_structure": "a measured one from the Crystallography Open Database"}, "values": {"spontaneous_polarisation_μC_per_cm2": null, "switching_barrier_upper_bound_meV_per_atom": null, "polar_well_depth_upper_bound_meV_per_atom": null, "ideal_switching_field_upper_bound_MV_per_cm": null}, "ground_state": {"method": "r²SCAN+rVV10", "program": "dft", "energy_above_hull_meV_per_atom": 408, "magnetic_order": "none"}, "notes_on_the_results": {"notes": ["No polarisation is given. It would be the change from a non-polar structure that lies halfway between the crystal and a copy with its whole polarisation reversed. No such structure was found in the crystal's own cell that the atoms could reach by moving directly, without colliding. A non-polar structure that leads to no such copy may still lie nearby. Each atom is taken straight to a nearby place of its kind in the reversed copy, so routes on which a group turns far, and most on which layers slide, aren't tried.", "The remaining notes are on the crystal's structure and ground state.", "Its volume ends 6% smaller than in the measured structure from which it began. The calculation leaves out thermal and zero-point expansion."]}}